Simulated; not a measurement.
{"film": "amorphous In–Ga–Zn oxide (In:Ga:Zn = 2:3:1)", "defect": "one added H", "method": "Plane-wave PAW DFT in VASP 6.6.1, with the potentials In_d, Ga_d_GW, Zn, O and H, at 450 eV, in a periodic amorphous cell of about 72 metal atoms, made self-consistent at the one k-point (¼, ¼, ¼). Each run begins with a rough one in PBEsol, which in a charged cell gives a BRMIX warning, as it starts from neutral atoms. Every run is a single point at a structure that r²SCAN relaxed in our DFT code, in a cell that a learned potential had quenched. A defect's structure is a minimum from a search about one site. It needn't be the lowest there, nor its charge the stable one. The cell has one defect for about 100 O, and a uniform background cancels any charge. Its O are matched to the perfect film's by the least movement, which also names any vacant site, and a distance from the defect is from the nearest of that site and its H. The O K edge is the absorption of X-rays by one O's 1s electron, in the dipole approximation, as the mean of three polarisations. The cell is made self-consistent, without spin, with a whole 1s electron or half of one taken from that O and from the cell, in the meta-GGA r²SCAN or LAK. With that density held, the empty levels are found at four special k-points. A line's energy is its level, plus the cost in total energy of the whole hole in the same functional, plus one constant for each method, which puts crystalline ZnO's highest peak at 537.6 eV, the median of seven published spectra, which span 1.1 eV. Lines are Gaussians, 1 eV wide at half height, and there are no vibrations or excitations of a second electron. Everything is for 528 to 548 eV. The edge is where the cross-section first reaches 0.25 Mb, the mean energy is weighted by it, and a peak is a maximum that stands out by 3% of the highest. An initial-state shift is the depth of r²SCAN's 1s level with no hole, less the mean in the perfect cell. For that, the levels of the half of the atoms that lie furthest from the defect are aligned with the perfect cell's. The O is the hydroxyl's, or at a vacancy the one within 4 Å whose level the vacancy changes most, up or down. It's compared with the O at the same site of the perfect film. A film's spectrum would be the mean over all its O. The initial-state shifts aren't corrected for the charged defect's periodic images or background. In, Ga and Zn count as bonded to O within 2.65, 2.35 and 2.5 Å, and to H within 2.45, 2.2 and 2.25, and H to O within 1.3.", "film's_making": "The film is modelled by 8 cubic, periodic and stoichiometric cells of 174 atoms, with no surface and no hydrogen of their own. A learned potential cooled each from a melt, at 10 K/ps from 1,900 to 700 K, at no pressure. r²SCAN relaxed the cells to zero pressure, though a cube keeps a shear stress of about 1 GPa, and aged them: it put a vacancy (neutral, and +2) or a proton at each O, or a hydride beside each metal atom, relaxed, undid that and relaxed again, and kept any form that was over 0.04 eV lower with no O–O or metal–metal bond. A wider search can still find lower ones. A sputtered or ALD film isn't made so, and its structure may differ.", "known_errors": "At three sites in r²SCAN with a whole hole, a 3×3×3 mesh in place of the four k-points changed the cross-section by 1% on average, and moved the edge and peaks by at most 0.1 eV, though a faint peak can come or go. No larger cell was tried, and no second code has repeated a spectrum.", "lab_check": "Six measured peaks of crystalline β-Ga₂O₃, In₂O₃ and Mg(OH)₂ were compared with our nearest ones. On the scale that we had fixed beforehand, from the highest peaks of ZnO and MgO, r²SCAN's with a whole hole were 1.0 eV off on average, or 30% of the peaks' spacing, which misses our bar of 15%. That matched different peaks of MgO, so after seeing the spectra we set the scale here on ZnO alone. On it the miss is 0.5 eV (15%) with a whole hole in either functional, which is no fresh test. Half a hole does as well on the oxides, but gives no separate first peak in the hydroxide. The heights weren't checked, and we found no measured spectrum of a film like these or of a defect.", "series": "O K edges: added H atoms in amorphous In–Ga–Zn oxide (In:Ga:Zn = 2:3:1)", "cell": {"name": "cell 3, site 127", "atoms_with_no_defect": "In24 Ga36 Zn12 O102", "side_Å": 12.95, "film's_density_g/cm³": 5.81}, "charge": "+1", "hydrogen_is": "a hydroxyl", "atoms_within_4_Å_of_the_defect_or_described_below,_by_their_numbers_in_this_cell,_xyz_in_Å": "H 174: 0.00 0.00 0.00; O 79: 0.86 -0.05 0.45; O 162: -1.38 1.20 -1.19; Ga 26: 0.76 1.38 1.81; Ga 58: 1.19 -1.90 1.04; O 163: 0.68 -0.41 -2.59; O 85: -0.71 0.57 2.64; O 145: -0.63 -2.45 1.30; O 104: 0.69 2.76 0.52; Ga 33: 2.07 0.61 -1.94; Ga 48: -1.01 0.25 -2.71; O 133: 1.75 -2.46 -0.67; O 171: 1.48 2.38 -1.89; In 21: -0.58 3.17 -1.13; In 10: -1.64 -1.31 2.73; O 90: -3.24 -0.86 1.16; O 144: 2.23 -1.27 2.63; O 172: 2.80 1.48 1.88; O 114: 3.57 -0.03 -1.08; O 164: -1.56 -3.19 -1.27; In 13: -3.40 1.77 -0.72", "about_this_form": ["A wider search in r²SCAN has since found a lower form at this site and charge."], "O": "atom 79", "is": "a hydroxyl's O", "neighbours_(and_how_many_O_each_metal_has)": "Ga at 1.97 Å (5 O), Ga at 1.97 Å (5 O); H at 0.974 Å", "from_the_defect_Å": 0.97, "in_the_perfect_film": "Ga at 1.85 Å (4 O), Ga at 1.95 Å (5 O), Ga at 1.96 Å (4 O)", "moved_from_there_Å": 0.26, "initial-state_shift_in_r²SCAN_eV": 0.78, "of_which_the_change_from_the_perfect_film_eV": 0.66, "absorption_in_the_perfect_film": {"cross-section_in_Mb_at_every_0.5_eV_from_528_eV": {"r²SCAN, whole hole": "0.00 0.00 0.00 0.00 0.00 0.00 0.01 0.07 0.19 0.36 0.54 0.78 1.03 1.10 0.98 0.79 0.68 0.66 0.64 0.64 0.77 0.89 0.78 0.63 0.60 0.61 0.66 0.68 0.64 0.54 0.46 0.41 0.42 0.43 0.38 0.33 0.33 0.34 0.35 0.34 0.31", "r²SCAN, half a hole": "0.00 0.00 0.00 0.00 0.00 0.01 0.03 0.08 0.17 0.28 0.41 0.64 0.89 1.09 1.11 0.92 0.80 0.75 0.70 0.75 0.91 0.97 0.89 0.78 0.72 0.75 0.84 0.93 0.90 0.73 0.59 0.56 0.56 0.50 0.43 0.41 0.41 0.44 0.45 0.41 0.35", "LAK, whole hole": "0.00 0.00 0.00 0.00 0.00 0.00 0.02 0.08 0.22 0.37 0.54 0.78 1.02 1.08 0.99 0.80 0.67 0.63 0.61 0.61 0.74 0.84 0.72 0.58 0.57 0.59 0.63 0.65 0.61 0.53 0.46 0.42 0.40 0.40 0.37 0.33 0.33 0.34 0.34 0.33 0.30"}, "peaks_in_eV_(and_Mb)": {"r²SCAN, whole hole": "534.4 (1.10), 538.5 (0.89), 541.4 (0.68)", "r²SCAN, half a hole": "534.8 (1.14), 538.4 (0.97), 541.7 (0.94), 546.8 (0.45)", "LAK, whole hole": "534.4 (1.09), 538.4 (0.84), 541.4 (0.65)"}, "edge_eV": {"r²SCAN, whole hole": 532.18, "r²SCAN, half a hole": 532.39, "LAK, whole hole": 532.11}, "mean_energy_eV": {"r²SCAN, whole hole": 538.88, "r²SCAN, half a hole": 539.32, "LAK, whole hole": 538.82}}, "absorption_with_the_defect": {"cross-section_in_Mb_at_every_0.5_eV_from_528_eV": {"r²SCAN, whole hole": "0.00 0.00 0.00 0.00 0.00 0.00 0.00 0.00 0.00 0.02 0.05 0.13 0.26 0.49 0.93 1.49 1.64 1.37 1.02 0.75 0.68 0.72 0.72 0.68 0.67 0.66 0.72 0.78 0.77 0.75 0.71 0.64 0.55 0.51 0.53 0.54 0.44 0.32 0.27 0.29 0.30", "r²SCAN, half a hole": "0.00 0.00 0.00 0.00 0.00 0.00 0.00 0.00 0.01 0.03 0.07 0.13 0.20 0.35 0.60 0.85 0.95 0.96 0.97 1.00 1.03 1.03 0.94 0.85 0.77 0.71 0.79 0.94 1.03 1.04 1.03 0.91 0.76 0.72 0.73 0.67 0.53 0.42 0.39 0.38 0.36", "LAK, whole hole": "0.00 0.00 0.00 0.00 0.00 0.00 0.00 0.00 0.00 0.02 0.06 0.14 0.28 0.55 1.05 1.62 1.61 1.21 0.87 0.69 0.65 0.67 0.68 0.65 0.68 0.68 0.70 0.74 0.72 0.70 0.67 0.63 0.57 0.53 0.53 0.53 0.43 0.32 0.27 0.28 0.29"}, "peaks_in_eV_(and_Mb)": {"r²SCAN, whole hole": "535.9 (1.65), 538.8 (0.73), 541.6 (0.78)", "r²SCAN, half a hole": "538.3 (1.04), 542.6 (1.04)", "LAK, whole hole": "535.7 (1.70), 541.6 (0.74)"}, "edge_eV": {"r²SCAN, whole hole": 533.97, "r²SCAN, half a hole": 534.2, "LAK, whole hole": 533.91}, "mean_energy_eV": {"r²SCAN, whole hole": 539.68, "r²SCAN, half a hole": 540.5, "LAK, whole hole": 539.64}}, "change_from_the_perfect_film_eV": {"edge": {"r²SCAN, whole hole": 1.79, "r²SCAN, half a hole": 1.81, "LAK, whole hole": 1.8}, "mean energy": {"r²SCAN, whole hole": 0.8, "r²SCAN, half a hole": 1.19, "LAK, whole hole": 0.81}}, "run_times": ["r²SCAN ground state, with core levels and field gradients, in VASP, 2 runs (174 to 175 atoms): 712 to 784 s each on 16 vCPUs (AMD EPYC, Intel Xeon).", "r²SCAN single point with a core hole, and its absorption at that density, in VASP, 2 runs (174 to 175 atoms): 2,394 to 2,846 s each on 16 vCPUs (AMD EPYC, Intel Xeon).", "r²SCAN single point with half a core hole, and its absorption at that density, in VASP, 2 runs (174 to 175 atoms): 1,452 to 2,835 s each on 16 vCPUs (AMD EPYC, Intel Xeon).", "LAK single point with a core hole, and its absorption at that density, in VASP, 2 runs (174 to 175 atoms): 1,638 to 2,809 s each on 16 vCPUs (AMD EPYC).", "LAK ground state, with core levels and field gradients, in VASP, 2 runs (174 to 175 atoms): 747 to 765 s each on 16 vCPUs (AMD EPYC, Intel Xeon)."]}